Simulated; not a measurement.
{"formula": "MoPd2Si3", "space_group": "Pmc2_1", "property": "optical response and colour of a metal", "method": {"name": "r²SCAN", "program": "dft", "known_error": "In our tests on 21 metals, its reflectance near 633 nm missed the measured one by 4 percentage points in the median, but by 19 to 28 in copper, TiN and AuAl₂, and in an earlier test by 38 in VN."}, "notes": ["The spectrum is that of independent particles, without local fields or spin–orbit coupling. The free electrons' damping isn't calculated, but taken as 0.1 eV. The transitions between bands are smeared by 0.1 eV, and their lifetimes, which would smooth peaks and dips, are left out.", "A reflectance is a flat surface's at normal incidence, and the colour is that of its mirror reflection in daylight. They and ε are means over polarisations. The film is free-standing and has that mean ε, and the sunlight is AM1.5G. The sphere is far smaller than the wavelength, and a value for a range is a mean over photon energy.", "The lowest plasmon is taken as the first energy at which ε₁ rises through zero with an ε₂ under 2, or under 5 if that zero is sharp. The strongest peak of energy loss can lie far higher. Over 8 eV ε₁ often grazes zero, so the plasmon can be many eV wide, and another zero could have counted. Its energy hasn't been tested against measurement."], "values": {"unscreened_plasma_energy_of_free_electrons_eV": 3.43, "least_unscreened_plasma_energy_over_polarisations_eV": 2.17, "polarisation_of_plasmon_and_onset": "along a", "lowest_plasmon_eV": 19.91, "interband_onset_eV": null, "reflectance_percent": {"450 nm": 45, "550 nm": 46, "633 nm": 46, "650 nm": 46}, "permittivity_at_633_nm": {"ε1": 11, "ε2": 18}, "interband_ε2": {"0.5 eV": 25, "0.75 eV": 15, "1 eV": 12, "1.25 eV": 13, "1.5 eV": 16, "2 eV": 18, "3 eV": 16, "5 eV": 14}, "colour_CIELAB": {"L*": 73, "a*": 0, "b*": 1, "C*": 1}, "sunlight_absorbed_by_an_opaque_piece_percent": 53, "daylight_through_a_10_nm_film_percent": 25, "width_of_hyperbolic_range_eV": 0.0, "absorption_of_a_small_sphere_in_water_um2_per_um3": {"400 to 700 nm": 9.9, "700 to 1350 nm": 5.0}, "mean_interband_ε2_from_800_to_2500_nm": 15}, "structure": {"cell": {"a": 3.423, "b": 9.241, "c": 5.523}, "sites": [["Mo", "2a", 0, 0.1058, 0], ["Pd", "2a", 0, 0.2133, 0.4993], ["Pd", "2b", 0.5, 0.4652, 0.488], ["Si", "2a", 0, 0.3729, 0.1563], ["Si", "2b", 0.5, 0.0608, 0.3218], ["Si", "2b", 0.5, 0.2814, 0.8183]], "relaxed_in": "r²SCAN", "starting_structure": "a calculated one from the Alexandria database"}, "ground_state": {"method": "r²SCAN", "program": "dft", "energy_above_hull_meV_per_atom": 76, "magnetic_order": "none"}, "notes_on_the_results": {"notes": ["The free electrons' plasma energy is 3.43 eV (4.0 along a, 2.2 along b and 3.9 along c). The plasmon is given for light polarised along a, where the crystal conducts best. That polarisation's ε₁ first rises through zero at 1.06 eV, but with an ε₂ of 11 that is too damped to count as a plasmon. The lowest zero that is sharp, or has little loss, is the plasmon at 19.91 eV.", "Up to 8 eV, the mean ε₂ of the transitions between bands has a local peak of 18 at 1.7 eV. For light polarised along a, the ε₂ of the transitions between bands is already over 1 at 0.3 eV, the lowest energy that is looked at, so no onset is given. A clear window, in which it stays under 1 just above the plasmon, is looked for only where the plasmon lies under 5 eV.", "At 633 nm, by axis, ε is 14 + 15i along a, 10 + 28i along b and 8.0 + 12i along c. Depending on the polarisation, it reflects 44% along a, 55% along b and 39% along c, a contrast of 16 points.", "Between 0.5 and 5 eV, a small sphere of it in water absorbs with its most prominent peak at 1.06 eV, where its cross-section for each volume is 5.7 μm² per μm³ and ε is −0.02 + 11i for the polarisation that absorbs most. By 5 eV that cross-section has risen further, to 35. The sphere's plasmon needs ε₁ near −3.5 and a small ε₂.", "From 4.95 eV to 5.58 eV, ε₁ is negative for one polarisation and positive for another, and that is the widest of several such stretches. But to count as hyperbolic it has to be larger in size than ε₂ in both, and no such range is 0.05 eV wide. Within that stretch it comes nearest at 5.18 eV, where ε is −2.8 + 15i along a, −1.1 + 11i along b and 2.4 + 13i along c."]}, "run_times": {"this_property": ["r²SCAN single point with independent-particle optics (12 atoms, 352 k-points, 176-point k-mesh for the optics, 148 bands, k·p interpolation between the k-points): 5.4 min on 4 vCPUs (Intel Xeon)."]}}